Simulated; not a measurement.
{"formula": "VAs2", "space_group": "C2/m", "property": "orbital make-up of the electronic states", "method": {"name": "r²SCAN, with Löwdin's projections of the states", "program": "our DFT code", "known_error": "In our tests on 61 crystals, our DFT code and VASP agreed within 0.05 eV on a centre and 1 point on a share nine times in ten, but another choice of orbitals often changes a share by 10 to 60% of itself, and typically moves a centre by 0.1 eV, or by 0.3 for an early metal's d and 0.7 for a metal's p."}, "notes": ["Our DFT code projects the states on free atoms' orbitals, made orthogonal by Löwdin's method, and our own script averages over energy, so counts and shares are approximate.", "A shell's centre is the mean energy of the middle 80% of its filled states, over all its element's atoms, and its marks are the means around their 10% and 90% points. Its count includes its share of the bonds, so a formally empty shell has one too.", "Energies are from the Fermi level, and states are counted down to −17 eV. A shell may have gaps between its marks, so its centre is a mean and needn't be a level. Weight in a distant band can pull a mark far out, and the centre too.", "Densities of states are of both spins, and are converged to about 5%, except beside narrow peaks and in dips. Those at the Fermi level are averaged over about 0.1 eV, so beside a steep edge they take in its tail.", "The rest of the states lies in shells that aren't named, such as most elements' outer s, or in no orbital, as between the atoms. Most metals' empty p shells aren't projected on, so their neighbours' counts and shares take in part of that weight."], "structure": {"cell": {"a": 9.031, "b": 3.284, "c": 7.473, "beta": 119.94}, "sites": [["V", "4i", 0.1546, 0, 0.1946], ["As", "4i", 0.1475, 0, 0.5345], ["As", "4i", 0.4038, 0, 0.1039]], "relaxed_in": "r²SCAN", "starting_structure": "a calculated one from the Materials Project"}, "values": {"filled_shells": {"V 3d": {"electrons_per_atom": 4.0, "centre_eV": -1.94, "lower_mark_eV": -5.7, "upper_mark_eV": -0.6}, "As 4s": {"electrons_per_atom": 1.7, "centre_eV": -11.12, "lower_mark_eV": -13.6, "upper_mark_eV": -5.8}, "As 4p": {"electrons_per_atom": 3.4, "centre_eV": -3.65, "lower_mark_eV": -8.1, "upper_mark_eV": -1.2}}, "states_at_the_fermi_level_per_eV_per_atom": 0.13, "mean_states_per_eV_per_atom_in_ranges_from_the_fermi_level": {"−1.5 to 0 eV": 0.61, "−0.3 to 0 eV": 0.18, "0 to 0.3 eV": 0.17, "0 to 1.5 eV": 0.57}, "shares_at_the_fermi_level_percent": {"V 3d": 76, "As 4p": 20, "As 4s": 2, "the rest": 2}, "states_at_the_fermi_level_per_eV_per_atom_of_its_element": {"V 3d": 0.29, "As 4s": 0.004, "As 4p": 0.038}}, "ground_state": {"method": "r²SCAN", "program": "our DFT code", "energy_above_hull_meV_per_atom": 7, "magnetic_order": "none"}, "notes_on_the_results": {"notes": ["Within 1.5 eV of the Fermi level the density of states, per eV and atom and averaged over about 0.1 eV, is highest (1.12) at the upper end of that range. Within 1.5 eV of the Fermi level it is lowest (0.12) at +0.05 eV."]}, "run_times": {"this_property": ["Our DFT code, r²SCAN single point with density of states (6 atoms, 12×12×12 k-mesh, 22×22×22 k-mesh for the density of states): 54 s on 16 vCPUs (Intel Xeon)."]}}